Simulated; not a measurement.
{"formula": "PbTe", "space_group": "Fm-3m", "property": "relaxed structure and ground state", "method": {"name": "LAK", "program": "VASP 6.6.1", "in_general": "The crystal is relaxed with density functional theory in VASP, a plane-wave PAW code, using LAK, a meta-GGA functional, with spin. DFT starts from a learned potential's guess (PET-MAD or PET-OMat) where that lies near the starting structure, and from the starting structure too where the guess goes far. A few collinear magnetic orders are tried wherever a moment survives, and the relaxation keeps the starting symmetry unless such an order lowers it. All this is at 0 K, for perfectly ordered crystals, without zero-point energy, spin–orbit coupling, a Hubbard U or long-range dispersion forces. VASP gives the energies, forces and stresses, and our own optimiser moves the atoms and the cell, with the stress corrected for the finite cutoff.", "caveats": ["Spin–orbit coupling, which is left out, may narrow or close this gap. In our tests on 186 insulators with lead, pooled over methods from PBE and r²SCAN to hybrids and G₀W₀, it took 0.3 eV off the gap in the median, and up to 1.4."]}, "values": {"volume_Å3_per_atom": 37.8, "density_g_per_cm3": 7.35, "formation_energy_eV_per_atom": -0.484, "band_gap_eV": 1.37, "least_direct_gap_eV": 1.37, "magnetic_order": "none"}, "structure": {"cell": {"a": 6.712}, "sites": [["Pb", "4a", 0, 0, 0], ["Te", "4b", 0.5, 0.5, 0.5]], "relaxed_in": "LAK", "starting_structure": "a measured one from the Crystallography Open Database", "before_relaxation": {"space_group": "Fm-3m", "cell": {"a": 6.454}, "sites": [["Pb", "4a", 0, 0, 0], ["Te", "4b", 0.5, 0.5, 0.5]]}}, "measured": ["Measured at 298 K: a = 6.454 Å (Noda et al., Acta Crystallographica C, 1987; COD 9011358). The relaxed volume is 12.5% larger."], "notes_on_the_results": {"notes": ["Relaxed PbTe: space group Fm-3m, 2 atoms in the primitive cell, 37.80 Å³ per atom, 7.35 g/cm³", "Neighbours: Pb has 6 Te at 3.36 Å [PbTe₆ octahedron]. Te has 6 Pb at 3.36 Å.", "Formation energy: −0.484 eV per atom, from fcc Pb (space group Fm-3m) and trigonal Te (space group P3_121).", "Magnetism: no moments survive from a start with parallel spins.", "Band gap (LAK): 1.37 eV, direct, at L. Spin–orbit coupling, which is left out, may narrow or close this gap. In our tests on 186 insulators with lead, pooled over methods from PBE and r²SCAN to hybrids and G₀W₀, it took 0.3 eV off the gap in the median, and up to 1.4."]}, "run_times": {"this_calculation": ["VASP, LAK single point (2 atoms, 4×4×4 k-mesh, spin-polarised, light settings): 23 s on 4 vCPUs (AMD EPYC).", "The learned potential PET-OMat, finite-difference Hessian to precondition DFT's relaxation, 2 runs (2 atoms): 6 to 13 s each on 4 vCPUs (AMD EPYC).", "VASP, LAK relaxation, 2 runs (2 atoms): 54 s (7×7×7 k-mesh, 3 steps) and 62 s (4×4×4 k-mesh, 4 steps) on 4 vCPUs (AMD EPYC).", "VASP, LAK single point with band energies (2 atoms, 5×5×5 k-mesh, bands at 61 k-points): 80 s on 4 vCPUs (AMD EPYC).", "Together these used 16 vCPU-minutes."]}}